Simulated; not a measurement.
{"formula": "RbLi2Br2Cl", "space_group": "Cmcm", "property": "electric field gradients and quadrupole couplings", "method": {"name": "r²SCAN+rVV10", "program": "dft", "known_error": "In our tests on 74 crystals, 83 quadrupole couplings of various elements lay typically 10% from the measured ones, and within 25% four times in five, though small ones can be far off."}, "notes": ["The gradients are for atoms at rest. Vzz is the tensor's principal value of largest size. A coupling is the size of eQVzz/h, for the isotope's tabulated quadrupole moment Q (Stone, IAEA, INDC(NDS)-0833, 2021).", "The remaining notes are on the crystal's structure and ground state.", "The gap of a halide in r²SCAN+rVV10 is typically 25 to 35% too narrow, by our tests."], "values": {"sites": {"Rb": {"Vzz_1e21_V_per_m2": 2.27, "asymmetry": 0.45, "isotope": "87Rb", "quadrupole_coupling_size_MHz": 7.32, "highest_NQR_line_MHz": 3.78}, "Li": {"Vzz_1e21_V_per_m2": 0.057, "asymmetry": 0.59, "isotope": "7Li", "quadrupole_coupling_size_MHz": 0.055, "highest_NQR_line_MHz": 0.029}, "Br": {"Vzz_1e21_V_per_m2": -2.56, "asymmetry": 0.36, "isotope": "79Br", "quadrupole_coupling_size_MHz": 19.1, "highest_NQR_line_MHz": 9.75}, "Cl": {"Vzz_1e21_V_per_m2": -2.24, "asymmetry": 0.39, "Vzz_axis": "along b", "isotope": "35Cl", "quadrupole_coupling_size_MHz": 4.43, "highest_NQR_line_MHz": 2.27}}}, "structure": {"cell": {"a": 9.681, "b": 11.465, "c": 5.817}, "sites": [["Rb", "4c", 0, 0.1758, 0.25], ["Li", "8e", 0.3452, 0, 0], ["Br", "8g", 0.2075, 0.8756, 0.25], ["Cl", "4c", 0, 0.5969, 0.25]], "relaxed_in": "r²SCAN+rVV10", "starting_structure": "a calculated one from the Alexandria database"}, "ground_state": {"method": "r²SCAN+rVV10", "program": "dft", "energy_above_hull_meV_per_atom": 40, "magnetic_order": "none"}, "notes_on_the_results": {"notes": ["By Löwdin's projections, Cl's p orbital along the axis of Vzz holds 1.94 electrons, and the two across it 1.91 each on average. These counts move charge from anions to cations, so they compare only between sites with like neighbours, and to about 0.03 electron. In our tests an imbalance of under 0.2 electron followed the gradient poorly."]}, "run_times": {"this_property": ["r²SCAN+rVV10 single point with electric field gradients (12 atoms, 120 k-points): 19 s on 4 vCPUs (Intel Xeon).", "r²SCAN+rVV10 single point (12 atoms, 120 k-points): 30 s on 4 vCPUs (Intel Xeon).", "Together these used 3.3 vCPU-minutes."]}}